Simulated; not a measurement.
{"formula": "LiLaO2", "space_group": "P2_1/c", "property": "band gap under pressure", "method": {"name": "r²SCAN, from cells of slightly less and more volume with the shape and atoms relaxed, at 0 K", "program": "dft", "known_error": "In our tests of r²SCAN on nine mostly stiff crystals without moments, the gap's dE/d ln V was on average 1.0 eV from the measured one and its dE/dP 7 meV per GPa, though a soft crystal's error per GPa can be many times that."}, "notes": ["The remaining notes are on the crystal's structure and ground state.", "The gap in r²SCAN is typically 20 to 30% too narrow, by our tests."], "caution": "Some of these results are doubtful; see the notes after them.", "structure": {"cell": {"a": 5.858, "b": 6.205, "c": 5.891, "beta": 101.9}, "sites": [["Li", "4e", 0.167, 0.1431, 0.1948], ["La", "4e", 0.298, 0.5709, 0.1988], ["O", "4e", 0.0748, 0.6293, 0.7979], ["O", "4e", 0.4072, 0.239, 0.9857]], "relaxed_in": "r²SCAN", "starting_structure": "a calculated one from the Materials Project"}, "values": {"gap_slope_with_pressure_meV_per_GPa": -7.6, "gap_slope_with_log_volume_eV": 0.78, "least_direct_gap_slope_with_log_volume_eV": 0.44, "hydrostatic_bulk_modulus_GPa": 103}, "ground_state": {"method": "r²SCAN", "program": "dft", "energy_above_hull_meV_per_atom": 10, "band_gap_eV": 4.25, "magnetic_order": "none"}, "notes_on_the_results": {"notes": ["With 2% less and more volume (steps of 0.02 in ln V), and the shape and atoms relaxed, the pressure changes by +2.16 and −1.97 GPa, which is a bulk modulus of 103 GPa. Each 1% of volume changes a by 0.37%, b by 0.12% and c by 0.53%, and the angles too.", "The r²SCAN gap changes by −16 meV when squeezed and by +16 meV when stretched, so dE/d ln V is 0.78 eV and dE/dP is −7.6 meV per GPa.", "The least direct gap changes by −9 meV when squeezed and by +8 meV when stretched, so its dE/d ln V is 0.44 eV and its dE/dP is −4.3 meV per GPa.", "A slope of under 1 eV in the volume is within the method's error, so even its sign is unsure."]}, "run_times": {"this_property": ["r²SCAN relaxation in a fixed cell, 9 runs (16 atoms, 180 k-points): from 12 s (2 steps) to 22 s (6 steps) on 16 vCPUs (AMD EPYC), summing to 2.6 min.", "r²SCAN single point with band energies, 3 runs (16 atoms, bands at 70 k-points): from 8 s (48 k-points) to 9 s (40 k-points) on 16 vCPUs (AMD EPYC), summing to 25 s.", "Together these used 48 vCPU-minutes."]}}